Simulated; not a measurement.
{"formula": "C15H14N2O2S", "space_group": "P-1", "property": "relaxed structure and formation energy", "method": {"name": "r²SCAN+rVV10", "program": "dft", "known_error": "On molecular and organic crystals with hydrogen in our tests, none with a Hubbard U, it put 14 formation energies 0.1 eV per atom below their measured enthalpies, and made volumes 5% too small, on average. Its competing phases and elements may have used any of our builds. Put on one zero, their energies agreed within 0.13 meV per atom in nine of ten, but about one magnetic run in fifty ended in another state."}, "notes": ["The hull is built from a list of measured and predicted phases of these elements, in the same method. Most of those were relaxed by a learned potential and then loosely by DFT, which in a few left the potential's cell as it was.", "The formation energy leaves out zero-point energy, which matters with so much hydrogen, and in our tests those of compounds rich in N–H bonds lay 0.06 to 0.19 eV per atom below their measured enthalpies.", "The cohesive energy is relative to free atoms, and not to free molecules.", "An organic compound can lie far above the hull and still keep, since its bonds change only over high barriers.", "The groups are judged by their atoms' distances, and leave out bonds to metals.", "A label such as C1 counts that element's sites, in the structure's order.", "The formation energy is relative to graphite, H₂ molecules, O₂ molecules, N₂ molecules and orthorhombic S₈.", "Our list of phases has no other structure of this formula, so none was compared.", "In a crystal of molecules, the gap in r²SCAN+rVV10 was typically 35 to 45% narrower than by G₀W₀ in our tests."], "caution": "Some of these results are doubtful; see the notes after them.", "values": {"formation_energy_eV_per_atom": -0.129, "energy_above_hull_meV_per_atom": 201, "cohesive_energy_eV_per_atom": 5.03, "band_gap_eV": 2.37, "gap_is_direct": false, "least_direct_gap_eV": 2.39, "density_g_per_cm3": 1.43, "volume_Å3_per_atom": 9.81, "magnetic_order": "none", "covalent_groups_of_non_metals_per_formula_unit": {"C15H14N2O2S": 1}, "dimensions_of_bonding": 0, "is_polar": false, "nearest_neighbours_Å": {"H–N": 1.02, "C–H": 1.08, "C–O": 1.23, "C–N": 1.33, "C–C": 1.38, "C–S": 1.68}, "neighbours": {"C1, C2, C3, C4, C5, C9, C10, C12 and C13": "1 H at 1.08 Å and 2 C at 1.38 to 1.40 Å (C–C–C 119 to 121°)", "C6": "3 C (2 at 1.40 and 1 at 1.48 Å)", "C7": "1 O at 1.35 Å and 2 C at 1.40 Å", "C8": "2 C at 1.39 and 1.40 Å and 1 N at 1.41 Å", "C11": "3 H at 1.09 Å and 1 O at 1.43 Å", "C14": "1 O at 1.23 Å, 1 N at 1.38 Å and 1 C at 1.48 Å", "C15": "2 N at 1.33 and 1.39 Å (116° apart) and 1 S at 1.68 Å", "H1, H2, H3, H4, H5, H6, H7, H8, H9, H10, H12 and H14": "1 C at 1.08 to 1.09 Å", "H11": "1 N at 1.02 Å, facing 1 S at 2.43 Å (N–H···S 165°)", "H13": "1 N at 1.03 Å, facing 1 O at 1.72 Å (N–H···O 140°)", "O1": "2 C at 1.35 and 1.43 Å (117° apart)", "O2": "1 C at 1.23 Å", "N1 and N2": "1 H at 1.02 to 1.03 Å and 2 C at 1.33 to 1.41 Å (C–N–C 127 to 128°)", "S": "1 C at 1.68 Å"}, "lowest_mixture_of_other_formulas": [{"formula": "C", "share_of_atoms": 0.426}, {"formula": "(NH4)2S", "space_group": "Fm-3m", "share_of_atoms": 0.324, "formation_energy_eV_per_atom": -0.377, "structure_is_from": "OQMD"}, {"formula": "H2O", "space_group": "R-3", "share_of_atoms": 0.176, "formation_energy_eV_per_atom": -1.067, "structure_is_from": "the Materials Project"}, {"formula": "CH4", "space_group": "I-43m", "share_of_atoms": 0.073, "formation_energy_eV_per_atom": -0.258, "structure_is_from": "the Materials Project"}], "energy_above_that_mixture_meV_per_atom": 201}, "structure": {"cell": {"a": 5.325, "b": 9.707, "c": 12.906, "alpha": 88.35, "beta": 90.95, "gamma": 90.16}, "sites": [["C", "2i", 0.0183, 0.243, 0.0979], ["C", "2i", 0.0757, 0.151, 0.7123], ["C", "2i", 0.0494, 0.7759, 0.4929], ["C", "2i", 0.0362, 0.5128, 0.1665], ["C", "2i", 0.146, 0.5772, 0.7965], ["C", "2i", 0.1561, 0.7128, 0.8306], ["C", "2i", 0.1627, 0.2808, 0.5546], ["C", "2i", 0.1413, 0.9023, 0.3338], ["C", "2i", 0.2271, 0.2413, 0.6567], ["C", "2i", 0.2015, 0.3336, 0.0615], ["C", "2i", 0.2333, 0.4281, 0.4087], ["C", "2i", 0.1991, 0.8673, 0.4367], ["C", "2i", 0.2111, 0.4678, 0.096], ["C", "2i", 0.3444, 0.8061, 0.7829], ["C", "2i", 0.3958, 0.9861, 0.1865], ["H", "2i", 0.0166, 0.1376, 0.0722], ["H", "2i", 0.0427, 0.469, 0.4114], ["H", "2i", 0.1238, 0.1237, 0.792], ["H", "2i", 0.0437, 0.618, 0.1922], ["H", "2i", 0.1056, 0.7478, 0.5715], ["H", "2i", 0.2817, 0.5447, 0.7406], ["H", "2i", 0.2412, 0.3476, 0.3516], ["H", "2i", 0.3355, 0.2979, 0.0059], ["H", "2i", 0.364, 0.5105, 0.3891], ["H", "2i", 0.3955, 0.2833, 0.6923], ["H", "2i", 0.385, 0.9138, 0.9187], ["H", "2i", 0.3533, 0.5388, 0.0675], ["H", "2i", 0.3813, 0.0743, 0.3226], ["H", "2i", 0.3674, 0.9085, 0.4729], ["O", "2i", 0.3123, 0.3764, 0.5085], ["O", "2i", 0.4154, 0.7889, 0.6938], ["N", "2i", 0.3033, -0.0046, 0.2814], ["N", "2i", 0.4336, 0.9117, 0.8424], ["S", "2i", 0.3261, 0.8626, 0.1022]], "relaxed_in": "r²SCAN+rVV10", "before_relaxation": {"source": "a measured one from the Crystallography Open Database", "space_group": "P-1", "cell": {"a": 5.44, "b": 9.835, "c": 13.484, "alpha": 91.46, "beta": 93.51, "gamma": 93.68}, "sites": [["C", "2i", 0.0339, 0.2475, 0.1003], ["C", "2i", 0.0477, 0.1441, 0.7253], ["C", "2i", 0.088, 0.7886, 0.4668], ["C", "2i", 0.0887, 0.5145, 0.169], ["C", "2i", 0.0899, 0.5729, 0.795], ["C", "2i", 0.1182, 0.7075, 0.829], ["C", "2i", 0.13, 0.266, 0.578], ["C", "2i", 0.1725, 0.9094, 0.3186], ["C", "2i", 0.1984, 0.2312, 0.6742], ["C", "2i", 0.2119, 0.3367, 0.0651], ["C", "2i", 0.229, 0.3886, 0.4333], ["C", "2i", 0.2388, 0.8759, 0.4149], ["C", "2i", 0.2396, 0.4695, 0.0989], ["C", "2i", 0.3074, 0.7979, 0.7855], ["C", "2i", 0.4153, 0.9921, 0.1803], ["H", "2i", 0.015, 0.154, 0.08], ["H", "2i", 0.057, 0.427, 0.429], ["H", "2i", 0.094, 0.118, 0.787], ["H", "2i", 0.098, 0.604, 0.187], ["H", "2i", 0.137, 0.765, 0.528], ["H", "2i", 0.194, 0.545, 0.746], ["H", "2i", 0.218, 0.305, 0.388], ["H", "2i", 0.306, 0.309, 0.019], ["H", "2i", 0.343, 0.448, 0.417], ["H", "2i", 0.364, 0.279, 0.704], ["H", "2i", 0.373, 0.911, 0.902], ["H", "2i", 0.377, 0.534, 0.079], ["H", "2i", 0.393, 0.069, 0.304], ["H", "2i", 0.403, 0.908, 0.442], ["O", "2i", 0.2896, 0.3553, 0.5347], ["O", "2i", 0.3693, 0.7772, 0.7004], ["N", "2i", 0.3339, 0.0032, 0.2709], ["N", "2i", 0.4122, 0.9054, 0.8441], ["S", "2i", 0.333, 0.8664, 0.0982]]}}, "measured": ["The calculation began from the structure of COD 2005158 (Cao et al., Acta Crystallographica C, 1996, doi:10.1107/S0108270196001989)."], "notes_on_the_results": {"notes": ["DFT reaches this structure both by itself and after a learned potential has taken the relaxation's first steps. No distortion of lower symmetry was looked for, except any that an order of spins or orbitals brings, so the crystal may be unstable against one.", "The crystal's relaxation moved far from the starting structure.", "Its volume ends 7% smaller than in the measured structure from which it began. The calculation leaves out thermal and zero-point expansion.", "The strongest bonds, judged by their lengths, form separate C₁₅H₁₄O₂N₂S groups, and the shortest contact between those is H–O at 2.31 Å. Between atoms other than H it is O–O at 3.12 Å.", "No moments survive from a start with parallel spins.", "The band gap is indirect, from the zone-boundary point k = (−0.5, 0.5, 0.5) to the zone-boundary point k = (0.5, 0, −0.5). The least direct gap lies at the zone-boundary point k = (−0.5, 0.5, 0.5). Here k is in the reciprocal axes of the conventional cell."]}, "run_times": {"relaxation_and_ground_state": ["The learned potential PET-MAD, first guess at the structure, which DFT may not use (68 atoms): 41 s on 4 vCPUs (Intel Xeon).", "r²SCAN+rVV10 single point, 2 runs (68 atoms, 16 k-points, spin-polarised): 14 to 15 s each on 16 vCPUs (AMD EPYC).", "r²SCAN+rVV10 relaxation, 6 runs (68 atoms): from 13 s (16 k-points, 2 steps) to 79 s (16 k-points, 23 steps) on 16 vCPUs (AMD EPYC), summing to 3.8 min.", "r²SCAN+rVV10 single point with band energies, 2 runs (68 atoms, 16 k-points): 12 s (bands at 15 k-points) and 26 s (bands at 82 k-points) on 16 vCPUs (AMD EPYC).", "Together these used 81 vCPU-minutes."]}}